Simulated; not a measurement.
{"formula": "HgCdSeS", "space_group": "R3m", "property": "point defect", "of": {"defect": "In on Cd's site"}, "method": {"name": "r²SCAN+rVV10 supercell at one k-point, searched from several starting structures in PBEsol, corrected for its size, and set against HSE06's band edges", "program": "VASP 6.6.1, with our DFT code for the band edges and the permittivity, and pydefect 0.10.1 for the correction"}, "notes": ["Charges from +1 to −1 were calculated, in a supercell of 48 atoms whose images lie 11.2 Å apart. There, at one mean-value k-point, away from Γ, VASP relaxed eleven defect structures with PBEsol, and then, with r²SCAN+rVV10, the best at each charge that the defect held. A relaxation stops, often at its first step in the second functional, once it is predicted to gain under 4 meV more in the first or 8 meV in the second, and that gain is counted. One that runs out of steps may have up to 50 meV left. The size correction (after Kumagai and Oba) uses a static permittivity of 13.1 to 15.6 by axis, from our DFT code's perturbation theory with r²SCAN. That functional gives this crystal a direct gap of only 0.21 eV, so the permittivity is a rough one, from a coarse k-mesh that avoids the points of high symmetry.", "The remaining notes are on the crystal's structure and ground state.", "The ground state's two gaps alone don't show whether spin–orbit coupling has inverted the bands."], "caution": "Some of these results are doubtful; see the notes after them.", "structure": {"cell": {"a": 4.239, "c": 20.782}, "sites": [["Hg", "3a", 0, 0, 0], ["Cd", "3a", 0, 0, 0.4917], ["Se", "3a", 0, 0, 0.6192], ["S", "3a", 0, 0, 0.1227]], "relaxed_in": "r²SCAN+rVV10", "starting_structure": "a calculated one from the Alexandria database"}, "values": {"host_band_gap_eV": 0.69, "stable_charges": [1, 0], "transition_levels": [{"charges": "+1/0", "above_valence_band_eV": 0.69, "below_conduction_band_eV": 0.01, "kind": "shallow donor"}], "formation_energy_with_fermi_level_at_valence_band_top_eV": {"+1": -0.58, "0": 0.11}, "formation_energy_with_fermi_level_in_mid_gap_eV": -0.23, "growth_for_these_energies": {"favours_the_defect": "most", "chemical_potentials_from_elements_at_0_K_eV": {"In": -1.14, "Cd": -0.95}, "in_equilibrium_with": ["the phases into which the crystal would decompose, in its place", "elemental Hg", "solid CdS from the Materials Project", "solid HgSe from the Materials Project", "solid CdSe from the Materials Project", "solid CdIn₂S₄ from the Materials Project"]}}, "ground_state": {"method": "r²SCAN+rVV10", "program": "our DFT code", "energy_above_hull_meV_per_atom": 37, "magnetic_order": "none"}, "notes_on_the_results": {"notes": ["Aligned by the mean electrostatic potential, HSE06's valence-band top lies 0.26 eV below r²SCAN+rVV10's, and its conduction-band bottom 0.28 eV above r²SCAN+rVV10's, whose gap is 0.16 eV with the supercell's settings. These values leave out spin–orbit coupling, which narrows the ground state's gap by 0.08 eV. Unless it is said below, a deep level stays put while those edges move, so its depth changes by that edge's shift.", "The level (+1/0) is shallow: no deeper state of its electron was found by a search that began in PBEsol, and a hydrogen-like model with a calculated band mass of 0.069 free-electron masses binds it by under 0.01 eV.", "At a charge of +1, it has 3 S at 2.50 Å and 1 Se at 2.58 Å, where Cd had 3 S at 2.56 Å and 1 Se at 2.65 Å.", "These energies put the crystal 37 meV per atom above its competing phases of other formulas, so it is taken as level with them, which narrows the chemical potentials' range or fixes them.", "At a charge of −1 the extra electrons spread widely from each of the search's usual starting structures that settled in PBEsol, whose conduction band lies too low. So four distorted starting structures were relaxed again at a k-point where that band lies 0.64 eV higher. The lowest structure that kept those electrons localised was relaxed in r²SCAN+rVV10 at the usual k-point, and kept them there too.", "With the Fermi level at the valence-band top, the formation energy is 2.67 eV at a charge of −1. By these runs that charge is never stable, and in a larger cell the defect may not keep it.", "With the Fermi level less than 0.58 eV above the valence-band top its energy is below zero, so it would form until it had pushed the Fermi level back.", "With so narrow a gap in r²SCAN the bands are far from parabolic, so the band mass is rough, and so is a shallow level's depth. Only the nearest neighbours are listed, so longer bonds may be left out.", "The remaining notes are on the crystal's structure and ground state.", "In r²SCAN+rVV10, a gap as narrow as this crystal's is often half the real one, or less."], "on_the_method": {"known_error": "Twenty donors' levels were 0.15 eV from measured ones on average, but the seven deeper than 0.1 eV were 0.4 off and the worst 1.4; formation energies were 0.5 eV off for Schottky and Frenkel pairs, nearly all in halides, and a like calculation of neutral oxygen vacancies was 0.8 eV off."}}, "run_times": {"this_property": ["Our DFT code, r²SCAN single point, 2 runs (4 atoms): 6 s (108 k-points) and 12 s (392 k-points) on 4 vCPUs (AMD EPYC).", "Our DFT code, r²SCAN single point with band energies, 4 runs (4 atoms, 242 k-points): from 7 s (bands at 12 k-points) to 20 s (bands at 150 k-points) on 4 vCPUs (AMD EPYC), summing to 45 s.", "Our DFT code, HSE06 single point with band energies, 2 runs (4 atoms, 196 k-points): 29 s (bands at 1 k-point) and 58 s (bands at 3 k-points) on 16 vCPUs (AMD EPYC).", "Our DFT code, r²SCAN single point with band energies (4 atoms, 196 k-points, bands at 4 k-points): 8 s on 4 vCPUs (Intel Xeon Platinum 8488C).", "Our DFT code, r²SCAN DFPT permittivity and Born charges with their ground state (4 atoms, 108 k-points): 4.6 min on 4 vCPUs (Intel Xeon Platinum 8259CL).", "Our DFT code, r²SCAN DFPT Γ-point phonons with their ground state (4 atoms, 108 k-points): 3.9 min on 4 vCPUs (Intel Xeon 6975P-C).", "pydefect, finite-size charge corrections, 11 runs: 2 to 3 s each on 4 vCPUs (AMD EPYC), summing to 30 s.", "Its runs, timed or not, include those on the perfect crystal, and any on an element, but not those behind its hull of competing phases."]}}